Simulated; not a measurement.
{"formula": "TlCuScSe3", "space_group": "P2_1/m", "property": "relaxed structure and formation energy", "method": {"name": "r²SCAN+rVV10", "program": "our DFT code"}, "notes": ["A learned potential took the relaxation's first steps, and DFT finished it. No distortion of lower symmetry was looked for, except any that an order of spins or orbitals brings, so the crystal may be unstable against one.", "The values with spin–orbit coupling rest on a further run, with no atom moved. All the others leave it out. In our tests on six compounds, our DFT code and VASP differed by 0.01 eV per atom on average in the coupling's effect on the formation energy.", "The hull is built from a list of measured and predicted phases of these elements, in the same method. Most of those were relaxed by a learned potential and then loosely by DFT, which in a few left the potential's cell as it was.", "In our tests the cohesive energies of 22 transition metals missed by 0.4 eV per atom on average, and a compound carries its elements' errors in proportion.", "Without spin–orbit coupling, which lowers free atoms of Tl, Pb, Bi and Po, the cohesive energy is too high.", "The states at the Fermi level are averaged over about 0.1 eV.", "A label such as Se1 counts that element's sites, in the structure's order.", "Our list of phases has no other structure of this formula, so none was compared."], "values": {"formation_energy_eV_per_atom": -1.001, "energy_above_hull_meV_per_atom": 33, "cohesive_energy_eV_per_atom": 4.14, "band_gap_eV": 0.0, "states_at_fermi_level_per_eV_per_atom": 0.44, "unenhanced_sommerfeld_coefficient_mJ_per_K2_per_mol_of_atoms": 1.04, "density_g_per_cm3": 6.28, "volume_Å3_per_atom": 24.22, "magnetic_order": "none", "formation_energy_with_spin_orbit_eV_per_atom": -0.978, "band_gap_with_spin_orbit_eV": 0.0, "states_at_fermi_level_with_spin_orbit_per_eV_per_atom": 0.44, "dimensions_of_bonding": 3, "is_polar": false, "nearest_neighbours_Å": {"Cu–Se": 2.41, "Sc–Se": 2.68, "Tl–Se": 3.18}, "neighbours": {"Tl": "7 Se at 3.18 to 3.37 Å", "Cu": "4 Se (2 at 2.41, 1 at 2.42 and 1 at 2.44 Å), 2 Cu at 2.64 Å and 2 Sc at 3.23 Å [CuSe₄ tetrahedron, angles 103 to 114°]", "Sc": "6 Se at 2.68 to 2.75 Å and 2 Cu at 3.23 Å [ScSe₆ octahedron, angles 87 to 93°]", "Se1": "1 Cu at 2.42 Å, 2 Sc at 2.69 Å and 3 Tl (1 at 3.24 and 2 at 3.25 Å)", "Se2": "3 Sc (1 at 2.68 and 2 at 2.70 Å) and 2 Tl at 3.18 Å", "Se3": "3 Cu (2 at 2.41 and 1 at 2.44 Å), 1 Sc at 2.75 Å and 2 Tl at 3.37 Å"}, "shortest_distances_of_other_pairs_Å": {"Sc–Sc": 3.84, "Tl–Tl": 3.84, "Tl–Cu": 3.86}, "lowest_mixture_of_other_formulas": [{"formula": "TlScSe2", "space_group": "R-3m", "share_of_atoms": 0.667, "formation_energy_eV_per_atom": -1.457, "structure_is_from": "the Materials Project"}, {"formula": "CuSe", "space_group": "P-3m1", "share_of_atoms": 0.333, "formation_energy_eV_per_atom": -0.189, "structure_is_from": "our own calculations"}], "energy_above_that_mixture_meV_per_atom": 33}, "structure": {"cell": {"a": 8.696, "b": 3.844, "c": 9.274, "beta": 110.35}, "sites": [["Tl", "2e", 0.2084, 0.25, 0.2334], ["Cu", "2e", 0.0804, 0.25, 0.593], ["Sc", "2e", 0.6752, 0.25, 0.1486], ["Se", "2e", 0.1134, 0.25, 0.8635], ["Se", "2e", 0.5381, 0.25, 0.8407], ["Se", "2e", 0.7837, 0.25, 0.4652]], "relaxed_in": "r²SCAN+rVV10", "before_relaxation": {"source": "a calculated one from the Alexandria database", "space_group": "P2_1/m", "cell": {"a": 8.914, "b": 3.872, "c": 9.514, "beta": 111.41}, "sites": [["Tl", "2e", 0.209, 0.25, 0.231], ["Cu", "2e", 0.081, 0.25, 0.5957], ["Sc", "2e", 0.6754, 0.25, 0.1486], ["Se", "2e", 0.1164, 0.25, 0.8628], ["Se", "2e", 0.5359, 0.25, 0.8437], ["Se", "2e", 0.7858, 0.25, 0.4628]]}}, "notes_on_the_results": {"notes": ["Through its 7 Se, Tl shares faces with 2 Tl, edges with 2 Tl, 3 Cu and 4 Sc, and corners with 3 Cu and 6 Sc. Through its 4 Se, Cu shares edges with 3 Tl, 2 Cu and 2 Sc, and corners with 3 Tl, 2 Cu (Cu–Se–Cu 106°) and 1 Sc. Through its 6 Se, Sc shares edges with 4 Tl, 2 Cu and 4 Sc, and corners with 6 Tl and 1 Cu.", "The formation energy is relative to hcp Tl, fcc Cu, hcp Sc (ferromagnetic in r²SCAN+rVV10, unlike the real metal; the moments lower that metal by about 40 meV per Sc atom) and trigonal Se.", "No lower state came from starting with parallel or opposed spins."], "on_the_method": {"known_error": "On compounds with a large volume per atom in our tests, it missed measured formation enthalpies by 0.06 eV per atom and volumes by 1.7% on average. Its competing phases and elements may have used any of our builds. Put on one zero, their energies agreed within 0.13 meV per atom in nine of ten, but about one magnetic run in fifty ended in another state."}}, "run_times": {"relaxation_and_ground_state": ["The learned potential PET-MAD, first guess at the structure, which DFT may not use (12 atoms): 19 s on 4 vCPUs (Intel Xeon).", "Our DFT code, r²SCAN+rVV10 single point (12 atoms, 36 k-points, spin-polarised): 28 s on 4 vCPUs (Intel Xeon).", "Our DFT code, r²SCAN+rVV10 single point, 11 runs (light settings): from 4 s (12 atoms, 120 k-points) to 57 s (24 atoms, 60 k-points, spin-polarised) on 16 vCPUs, summing to 2.5 min.", "Our DFT code, r²SCAN+rVV10 relaxation, 2 runs (12 atoms): 13 s (120 k-points, 8 steps) and 25 s (320 k-points, 4 steps) on 16 vCPUs.", "Our DFT code, r²SCAN+rVV10 single point with band energies (12 atoms, 168 k-points, bands at 234 k-points): 33 s on 16 vCPUs (Intel Xeon).", "Our DFT code, r²SCAN+rVV10 single point with density of states (12 atoms, 72 k-points, 576-point k-mesh for the density of states): 10 s on 16 vCPUs (AMD EPYC).", "Our DFT code, r²SCAN+rVV10+SOC single point with density of states (12 atoms, 72 k-points, 576-point k-mesh for the density of states): 28 s on 16 vCPUs (AMD EPYC).", "Together these used 72 vCPU-minutes."]}}